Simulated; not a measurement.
{"formula": "EuF3", "space_group": "Pnma", "property": "a calculation that gave no result", "of": {"calculation": "magnetocrystalline anisotropy", "settings": {"functional": "r2SCAN", "self-consistent": true}}, "method": {"name": "magnetocrystalline anisotropy, for the crystal as relaxed in r²SCAN", "program": "dft"}, "notes": ["The remaining notes are on the crystal's structure and ground state.", "r²SCAN puts Eu's filled 4f levels too high, which narrows the gap of a compound of divalent Eu or closes it, and its volume can be 5% too small. It also binds trivalent Eu too weakly, by about 0.6 eV for each Eu atom beyond its usual error, in our test against measurement.", "Beside the open 4f shell of trivalent Ce, Eu or Yb, the gap in r²SCAN usually opens at the 4f levels, and was 4 to 8 times too narrow in our tests on five oxides.", "r²SCAN can choose the wrong magnetic order, or give one to a crystal that really has none."], "caution": "The crystal's structure or ground state is in some doubt; see the notes after the results.", "structure": {"cell": {"a": 6.64, "b": 7.017, "c": 4.368}, "sites": [["Eu", "4c", 0.133, 0.25, 0.0642], ["F", "4c", 0.4817, 0.25, 0.9267], ["F", "8d", 0.1652, 0.5657, 0.8961]], "relaxed_in": "r²SCAN", "starting_structure": "a measured one from the Crystallography Open Database"}, "ground_state": {"method": "r²SCAN", "program": "dft", "energy_above_hull_meV_per_atom": 0, "magnetic_order": "ferromagnetic", "kind_of_order_is_decided_in_this_method": false}, "notes_on_the_results": {"notes": ["The anisotropy is not settled, since the spins' response to spin–orbit coupling comes out unstable. An unstable response may be the method's fault, or the calculated collinear order may be no minimum.", "The remaining notes are on the crystal's structure and ground state.", "Its Eu has a moment of about 6 μB, which marks it as trivalent, or nearly so. The real trivalent ion has no moment in its ground state, since its orbital moment, which is left out here, cancels its spin. r²SCAN also puts its one empty majority-spin 4f level at or just above the Fermi level, which closes any real gap or makes it far too narrow.", "The magnetic order is undecided, since the lowest states are too close to rank with confidence.", "The gap depends on the order: in r²SCAN and on the same k-points, another state, with opposed spins and no net moment, has a gap that is 0.08 eV wider.", "A distortion to a lower symmetry strains the crystal by up to 0.4% and shifts atoms by up to 0.03 Å, which is averaged out in the structure that is given."]}, "run_times": {"this_calculation": ["r²SCAN single point with force-theorem magnetic anisotropy, stopped by an error, 3 runs (32 atoms, 36 k-points, spin-polarised): 1.8 to 3.7 min each on 16 vCPUs (AMD EPYC), summing to 7.4 min."]}}